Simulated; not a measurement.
{"series": "dissociative adsorption, as the site's atoms change (reaction: SiH₂Cl₂(g) → SiH₂Cl* + Cl*; crystal: Si₀.₅Ge₀.₅; face: (001)-2×1; cover of the other sites: H; site: the two atoms of one dimer; strain: that of growth on Si)", "what_changes": "the site's atoms", "about": "These values are gathered from the members' own records, and the series may have further members that aren't given here. A pair of members is compared in the methods that have both. The methods disagree on it if two put it in opposite orders, each by more than any stated margin, and it's otherwise too close to tell if one is within that margin. Signs are counted likewise. A percentage is null where the mean size is within the margin. Agreement between methods doesn't show that they're right.", "quantities": [{"quantity": "the barrier from the lowest earlier minimum on the surface to the saddle, in eV", "methods_and_checks": [{"for": ["at the two atoms of one dimer (bare Ge and bare Ge)", "at the two atoms of one dimer (bare Si and bare Ge)"], "about": "Plane-wave PAW DFT on slabs in the DFT code, with no zero-point terms. A learned potential proposed the structures, r²SCAN+rVV10 converged them, and any other method is a single point on those. This sort of step missed our check against measurements. Against 3 measured activation energies of hydrides' and HCl's sticking on Si(001) and Ge(001), with zero-point terms added and the lowest of our mechanisms for each, r²SCAN+rVV10 was off by 0.33 eV on average (98% of their mean size), and too low in each. On the same structures the error was 0.26 eV (77%) in HSE06-D3(BJ), 0.21 eV (62%) in rev-vdW-DF2, 0.19 eV (57%) in RPBE. An apparent activation energy of sticking is only a rough measure of the saddle's energy from the gas. RPBE has no dispersion term, so can put a state that dispersion binds, as it does a large adsorbed molecule, far too high. The methods' agreement is therefore also counted without it. A value “on a cluster” is a hybrid's on the slab, corrected to the named method on a cluster that is cut from it, and so isn't independent of that hybrid's."}, {"for": ["at the two atoms of one dimer (bare Si and bare Si)"], "about": "Plane-wave PAW DFT on slabs in the DFT code, with no zero-point terms. A learned potential proposed the structures, r²SCAN+rVV10 converged them, and any other method is a single point on those. This sort of step missed our check against measurements. Against 3 measured activation energies of hydrides' and HCl's sticking on Si(001) and Ge(001), with zero-point terms added and the lowest of our mechanisms for each, r²SCAN+rVV10 was off by 0.33 eV on average (98% of their mean size), and too low in each. On the same structures the error was 0.26 eV (77%) in HSE06-D3(BJ), 0.21 eV (62%) in rev-vdW-DF2, 0.19 eV (57%) in RPBE. An apparent activation energy of sticking is only a rough measure of the saddle's energy from the gas. RPBE has no dispersion term, so can put a state that dispersion binds, as it does a large adsorbed molecule, far too high. The methods' agreement is therefore also counted without it."}], "members": [{"member": "at the two atoms of one dimer (bare Ge and bare Ge)", "r²SCAN+rVV10": 0.39, "HSE06-D3(BJ)": 0.44, "rev-vdW-DF2": 0.53, "RPBE": 0.43, "ωB97M-V on a cluster": 0.57}, {"member": "at the two atoms of one dimer (bare Si and bare Ge)", "note": "Its own record lists a doubt.", "r²SCAN+rVV10": 0.14, "HSE06-D3(BJ)": 0.15, "rev-vdW-DF2": 0.24, "RPBE": 0.27, "ωB97M-V on a cluster": 0.25}, {"member": "at the two atoms of one dimer (bare Si and bare Si)", "r²SCAN+rVV10": 0.07, "HSE06-D3(BJ)": 0.04, "rev-vdW-DF2": 0.12, "RPBE": 0.11, "ωB97M-V": 0.13}], "agreement": {"margin": 0.03, "all methods but RPBE and ωB97M-V on a cluster": {"on_each_member's_sign": {"agree": 3, "disagree": 0}, "on_each_pair's_order": {"agree": 3, "disagree": 0}}, "all methods": {"on_each_member's_sign": {"agree": 3, "disagree": 0}, "on_each_pair's_order": {"agree": 3, "disagree": 0}}, "HSE06-D3(BJ) against r²SCAN+rVV10": {"on_each_member's_sign": {"agree": 3, "disagree": 0}, "on_each_pair's_order": {"agree": 3, "disagree": 0}, "mean_difference": 0.01, "mean_absolute_difference_as_percent_of_the_mean_size": 15.0, "mean_absolute_difference_in_changes_between_members_as_percent_of_their_mean_size": 25.0}, "rev-vdW-DF2 against r²SCAN+rVV10": {"on_each_member's_sign": {"agree": 3, "disagree": 0}, "on_each_pair's_order": {"agree": 3, "disagree": 0}, "mean_difference": 0.0967, "mean_absolute_difference_as_percent_of_the_mean_size": 48.3, "mean_absolute_difference_in_changes_between_members_as_percent_of_their_mean_size": 28.1}, "RPBE against r²SCAN+rVV10": {"on_each_member's_sign": {"agree": 3, "disagree": 0}, "on_each_pair's_order": {"agree": 3, "disagree": 0}, "mean_difference": 0.07, "mean_absolute_difference_as_percent_of_the_mean_size": 35.0, "mean_absolute_difference_in_changes_between_members_as_percent_of_their_mean_size": 28.1}, "ωB97M-V on a cluster against r²SCAN+rVV10": {"on_each_member's_sign": {"agree": 2, "disagree": 0}, "on_each_pair's_order": {"agree": 1, "disagree": 0}, "mean_difference": 0.145, "mean_absolute_difference_as_percent_of_the_mean_size": 54.7, "mean_absolute_difference_in_changes_between_members_as_percent_of_their_mean_size": 28.0}}}, {"quantity": "the largest rise on the whole way from the reactants to the products, any desorption included, in eV", "methods_and_checks": [{"for": ["at the two atoms of one dimer (bare Ge and bare Ge)", "at the two atoms of one dimer (bare Si and bare Ge)"], "about": "Plane-wave PAW DFT on slabs in the DFT code, with no zero-point terms. A learned potential proposed the structures, r²SCAN+rVV10 converged them, and any other method is a single point on those. This sort of step missed our check against measurements. Against 3 measured activation energies of hydrides' and HCl's sticking on Si(001) and Ge(001), with zero-point terms added and the lowest of our mechanisms for each, r²SCAN+rVV10 was off by 0.33 eV on average (98% of their mean size), and too low in each. On the same structures the error was 0.26 eV (77%) in HSE06-D3(BJ), 0.21 eV (62%) in rev-vdW-DF2, 0.19 eV (57%) in RPBE. An apparent activation energy of sticking is only a rough measure of the saddle's energy from the gas. RPBE has no dispersion term, so can put a state that dispersion binds, as it does a large adsorbed molecule, far too high. The methods' agreement is therefore also counted without it. A value “on a cluster” is a hybrid's on the slab, corrected to the named method on a cluster that is cut from it, and so isn't independent of that hybrid's."}, {"for": ["at the two atoms of one dimer (bare Si and bare Si)"], "about": "Plane-wave PAW DFT on slabs in the DFT code, with no zero-point terms. A learned potential proposed the structures, r²SCAN+rVV10 converged them, and any other method is a single point on those. This sort of step missed our check against measurements. Against 3 measured activation energies of hydrides' and HCl's sticking on Si(001) and Ge(001), with zero-point terms added and the lowest of our mechanisms for each, r²SCAN+rVV10 was off by 0.33 eV on average (98% of their mean size), and too low in each. On the same structures the error was 0.26 eV (77%) in HSE06-D3(BJ), 0.21 eV (62%) in rev-vdW-DF2, 0.19 eV (57%) in RPBE. An apparent activation energy of sticking is only a rough measure of the saddle's energy from the gas. RPBE has no dispersion term, so can put a state that dispersion binds, as it does a large adsorbed molecule, far too high. The methods' agreement is therefore also counted without it."}], "members": [{"member": "at the two atoms of one dimer (bare Ge and bare Ge)", "r²SCAN+rVV10": 0.39, "HSE06-D3(BJ)": 0.44, "rev-vdW-DF2": 0.53, "RPBE": 0.65, "ωB97M-V on a cluster": 0.57}, {"member": "at the two atoms of one dimer (bare Si and bare Ge)", "note": "Its own record lists a doubt.", "r²SCAN+rVV10": 0.14, "HSE06-D3(BJ)": 0.15, "rev-vdW-DF2": 0.24, "RPBE": 0.39, "ωB97M-V on a cluster": 0.25}, {"member": "at the two atoms of one dimer (bare Si and bare Si)", "r²SCAN+rVV10": 0.07, "HSE06-D3(BJ)": 0.04, "rev-vdW-DF2": 0.12, "RPBE": 0.26, "ωB97M-V": 0.13}], "agreement": {"margin": 0.03, "all methods but RPBE and ωB97M-V on a cluster": {"on_each_member's_sign": {"agree": 3, "disagree": 0}, "on_each_pair's_order": {"agree": 3, "disagree": 0}}, "all methods": {"on_each_member's_sign": {"agree": 3, "disagree": 0}, "on_each_pair's_order": {"agree": 3, "disagree": 0}}, "HSE06-D3(BJ) against r²SCAN+rVV10": {"on_each_member's_sign": {"agree": 3, "disagree": 0}, "on_each_pair's_order": {"agree": 3, "disagree": 0}, "mean_difference": 0.01, "mean_absolute_difference_as_percent_of_the_mean_size": 15.0, "mean_absolute_difference_in_changes_between_members_as_percent_of_their_mean_size": 25.0}, "rev-vdW-DF2 against r²SCAN+rVV10": {"on_each_member's_sign": {"agree": 3, "disagree": 0}, "on_each_pair's_order": {"agree": 3, "disagree": 0}, "mean_difference": 0.0967, "mean_absolute_difference_as_percent_of_the_mean_size": 48.3, "mean_absolute_difference_in_changes_between_members_as_percent_of_their_mean_size": 28.1}, "RPBE against r²SCAN+rVV10": {"on_each_member's_sign": {"agree": 3, "disagree": 0}, "on_each_pair's_order": {"agree": 3, "disagree": 0}, "mean_difference": 0.233, "mean_absolute_difference_as_percent_of_the_mean_size": 116.7, "mean_absolute_difference_in_changes_between_members_as_percent_of_their_mean_size": 21.9}, "ωB97M-V on a cluster against r²SCAN+rVV10": {"on_each_member's_sign": {"agree": 2, "disagree": 0}, "on_each_pair's_order": {"agree": 1, "disagree": 0}, "mean_difference": 0.145, "mean_absolute_difference_as_percent_of_the_mean_size": 54.7, "mean_absolute_difference_in_changes_between_members_as_percent_of_their_mean_size": 28.0}}}, {"quantity": "the saddle's energy from the gas, in eV", "methods_and_checks": [{"for": ["at the two atoms of one dimer (bare Ge and bare Ge)", "at the two atoms of one dimer (bare Si and bare Ge)"], "about": "Plane-wave PAW DFT on slabs in the DFT code, with no zero-point terms. A learned potential proposed the structures, r²SCAN+rVV10 converged them, and any other method is a single point on those. This sort of step missed our check against measurements. Against 3 measured activation energies of hydrides' and HCl's sticking on Si(001) and Ge(001), with zero-point terms added and the lowest of our mechanisms for each, r²SCAN+rVV10 was off by 0.33 eV on average (98% of their mean size), and too low in each. On the same structures the error was 0.26 eV (77%) in HSE06-D3(BJ), 0.21 eV (62%) in rev-vdW-DF2, 0.19 eV (57%) in RPBE. An apparent activation energy of sticking is only a rough measure of the saddle's energy from the gas. RPBE has no dispersion term, so can put a state that dispersion binds, as it does a large adsorbed molecule, far too high. The methods' agreement is therefore also counted without it. A value “on a cluster” is a hybrid's on the slab, corrected to the named method on a cluster that is cut from it, and so isn't independent of that hybrid's."}, {"for": ["at the two atoms of one dimer (bare Si and bare Si)"], "about": "Plane-wave PAW DFT on slabs in the DFT code, with no zero-point terms. A learned potential proposed the structures, r²SCAN+rVV10 converged them, and any other method is a single point on those. This sort of step missed our check against measurements. Against 3 measured activation energies of hydrides' and HCl's sticking on Si(001) and Ge(001), with zero-point terms added and the lowest of our mechanisms for each, r²SCAN+rVV10 was off by 0.33 eV on average (98% of their mean size), and too low in each. On the same structures the error was 0.26 eV (77%) in HSE06-D3(BJ), 0.21 eV (62%) in rev-vdW-DF2, 0.19 eV (57%) in RPBE. An apparent activation energy of sticking is only a rough measure of the saddle's energy from the gas. RPBE has no dispersion term, so can put a state that dispersion binds, as it does a large adsorbed molecule, far too high. The methods' agreement is therefore also counted without it."}], "members": [{"member": "at the two atoms of one dimer (bare Ge and bare Ge)", "r²SCAN+rVV10": -0.04, "HSE06-D3(BJ)": -0.15, "rev-vdW-DF2": 0.11, "RPBE": 0.65, "ωB97M-V on a cluster": -0.01}, {"member": "at the two atoms of one dimer (bare Si and bare Ge)", "note": "Its own record lists a doubt.", "r²SCAN+rVV10": -0.26, "HSE06-D3(BJ)": -0.39, "rev-vdW-DF2": -0.14, "RPBE": 0.39, "ωB97M-V on a cluster": -0.28}, {"member": "at the two atoms of one dimer (bare Si and bare Si)", "r²SCAN+rVV10": -0.32, "HSE06-D3(BJ)": -0.5, "rev-vdW-DF2": -0.25, "RPBE": 0.26, "ωB97M-V": -0.4}], "agreement": {"margin": 0.03, "all methods but RPBE and ωB97M-V on a cluster": {"on_each_member's_sign": {"agree": 2, "disagree": 1}, "on_each_pair's_order": {"agree": 3, "disagree": 0}}, "all methods": {"on_each_member's_sign": {"agree": 0, "disagree": 3}, "on_each_pair's_order": {"agree": 3, "disagree": 0}}, "HSE06-D3(BJ) against r²SCAN+rVV10": {"on_each_member's_sign": {"agree": 3, "disagree": 0}, "on_each_pair's_order": {"agree": 3, "disagree": 0}, "mean_difference": -0.14, "mean_absolute_difference_as_percent_of_the_mean_size": 67.7, "mean_absolute_difference_in_changes_between_members_as_percent_of_their_mean_size": 25.0}, "rev-vdW-DF2 against r²SCAN+rVV10": {"on_each_member's_sign": {"agree": 2, "disagree": 1}, "on_each_pair's_order": {"agree": 3, "disagree": 0}, "mean_difference": 0.113, "mean_absolute_difference_as_percent_of_the_mean_size": 54.8, "mean_absolute_difference_in_changes_between_members_as_percent_of_their_mean_size": 28.6}, "RPBE against r²SCAN+rVV10": {"on_each_member's_sign": {"agree": 0, "disagree": 3}, "on_each_pair's_order": {"agree": 3, "disagree": 0}, "mean_difference": 0.64, "mean_absolute_difference_as_percent_of_the_mean_size": 309.7, "mean_absolute_difference_in_changes_between_members_as_percent_of_their_mean_size": 39.3}, "ωB97M-V on a cluster against r²SCAN+rVV10": {"on_each_member's_sign": {"agree": 1, "disagree": 0, "too_close_to_tell": 1}, "on_each_pair's_order": {"agree": 1, "disagree": 0}, "mean_difference": 0.005, "mean_absolute_difference_as_percent_of_the_mean_size": 16.7, "mean_absolute_difference_in_changes_between_members_as_percent_of_their_mean_size": 22.7}}}, {"quantity": "the adsorption energy, in eV", "methods_and_checks": [{"for": ["at the two atoms of one dimer (bare Ge and bare Ge)", "at the two atoms of one dimer (bare Si and bare Ge)"], "about": "Plane-wave PAW DFT on slabs in the DFT code, with no zero-point terms. A learned potential proposed the structures, r²SCAN+rVV10 converged them, and any other method is a single point on those. This sort of step missed our check against measurements. Against 3 measured activation energies of hydrides' and HCl's sticking on Si(001) and Ge(001), with zero-point terms added and the lowest of our mechanisms for each, r²SCAN+rVV10 was off by 0.33 eV on average (98% of their mean size), and too low in each. On the same structures the error was 0.26 eV (77%) in HSE06-D3(BJ), 0.21 eV (62%) in rev-vdW-DF2, 0.19 eV (57%) in RPBE. An apparent activation energy of sticking is only a rough measure of the saddle's energy from the gas. RPBE has no dispersion term, so can put a state that dispersion binds, as it does a large adsorbed molecule, far too high. The methods' agreement is therefore also counted without it. A value “on a cluster” is a hybrid's on the slab, corrected to the named method on a cluster that is cut from it, and so isn't independent of that hybrid's."}, {"for": ["at the two atoms of one dimer (bare Si and bare Si)"], "about": "Plane-wave PAW DFT on slabs in the DFT code, with no zero-point terms. A learned potential proposed the structures, r²SCAN+rVV10 converged them, and any other method is a single point on those. This sort of step missed our check against measurements. Against 3 measured activation energies of hydrides' and HCl's sticking on Si(001) and Ge(001), with zero-point terms added and the lowest of our mechanisms for each, r²SCAN+rVV10 was off by 0.33 eV on average (98% of their mean size), and too low in each. On the same structures the error was 0.26 eV (77%) in HSE06-D3(BJ), 0.21 eV (62%) in rev-vdW-DF2, 0.19 eV (57%) in RPBE. An apparent activation energy of sticking is only a rough measure of the saddle's energy from the gas. RPBE has no dispersion term, so can put a state that dispersion binds, as it does a large adsorbed molecule, far too high. The methods' agreement is therefore also counted without it."}], "members": [{"member": "at the two atoms of one dimer (bare Ge and bare Ge)", "r²SCAN+rVV10": -0.43, "HSE06-D3(BJ)": -0.59, "rev-vdW-DF2": -0.42, "RPBE": 0.22, "ωB97M-V on a cluster": -0.58}, {"member": "at the two atoms of one dimer (bare Si and bare Ge)", "note": "Its own record lists a doubt.", "r²SCAN+rVV10": -0.4, "HSE06-D3(BJ)": -0.53, "rev-vdW-DF2": -0.37, "RPBE": 0.12, "ωB97M-V on a cluster": -0.53}, {"member": "at the two atoms of one dimer (bare Si and bare Si)", "r²SCAN+rVV10": -0.39, "HSE06-D3(BJ)": -0.53, "rev-vdW-DF2": -0.37, "RPBE": 0.15, "ωB97M-V": -0.53}], "agreement": {"margin": 0.03, "all methods but RPBE and ωB97M-V on a cluster": {"on_each_member's_sign": {"agree": 3, "disagree": 0}, "on_each_pair's_order": {"agree": 1, "disagree": 0, "too_close_to_tell": 2}}, "all methods": {"on_each_member's_sign": {"agree": 0, "disagree": 3}, "on_each_pair's_order": {"agree": 0, "disagree": 2, "too_close_to_tell": 1}}, "HSE06-D3(BJ) against r²SCAN+rVV10": {"on_each_member's_sign": {"agree": 3, "disagree": 0}, "on_each_pair's_order": {"agree": 1, "disagree": 0, "too_close_to_tell": 2}, "mean_difference": -0.143, "mean_absolute_difference_as_percent_of_the_mean_size": 35.2, "mean_absolute_difference_in_changes_between_members_as_percent_of_their_mean_size": null}, "rev-vdW-DF2 against r²SCAN+rVV10": {"on_each_member's_sign": {"agree": 3, "disagree": 0}, "on_each_pair's_order": {"agree": 1, "disagree": 0, "too_close_to_tell": 2}, "mean_difference": 0.02, "mean_absolute_difference_as_percent_of_the_mean_size": 4.9, "mean_absolute_difference_in_changes_between_members_as_percent_of_their_mean_size": null}, "RPBE against r²SCAN+rVV10": {"on_each_member's_sign": {"agree": 0, "disagree": 3}, "on_each_pair's_order": {"agree": 0, "disagree": 1, "too_close_to_tell": 2}, "mean_difference": 0.57, "mean_absolute_difference_as_percent_of_the_mean_size": 140.2, "mean_absolute_difference_in_changes_between_members_as_percent_of_their_mean_size": null}, "ωB97M-V on a cluster against r²SCAN+rVV10": {"on_each_member's_sign": {"agree": 2, "disagree": 0}, "on_each_pair's_order": {"agree": 0, "disagree": 0, "too_close_to_tell": 1}, "mean_difference": -0.14, "mean_absolute_difference_as_percent_of_the_mean_size": 33.7, "mean_absolute_difference_in_changes_between_members_as_percent_of_their_mean_size": null}}}, {"quantity": "the reaction energy, in eV", "methods_and_checks": [{"for": ["at the two atoms of one dimer (bare Ge and bare Ge)", "at the two atoms of one dimer (bare Si and bare Ge)"], "about": "Plane-wave PAW DFT on slabs in the DFT code, with no zero-point terms. A learned potential proposed the structures, r²SCAN+rVV10 converged them, and any other method is a single point on those. This sort of step missed our check against measurements. Against 3 measured activation energies of hydrides' and HCl's sticking on Si(001) and Ge(001), with zero-point terms added and the lowest of our mechanisms for each, r²SCAN+rVV10 was off by 0.33 eV on average (98% of their mean size), and too low in each. On the same structures the error was 0.26 eV (77%) in HSE06-D3(BJ), 0.21 eV (62%) in rev-vdW-DF2, 0.19 eV (57%) in RPBE. An apparent activation energy of sticking is only a rough measure of the saddle's energy from the gas. RPBE has no dispersion term, so can put a state that dispersion binds, as it does a large adsorbed molecule, far too high. The methods' agreement is therefore also counted without it. A value “on a cluster” is a hybrid's on the slab, corrected to the named method on a cluster that is cut from it, and so isn't independent of that hybrid's."}, {"for": ["at the two atoms of one dimer (bare Si and bare Si)"], "about": "Plane-wave PAW DFT on slabs in the DFT code, with no zero-point terms. A learned potential proposed the structures, r²SCAN+rVV10 converged them, and any other method is a single point on those. This sort of step missed our check against measurements. Against 3 measured activation energies of hydrides' and HCl's sticking on Si(001) and Ge(001), with zero-point terms added and the lowest of our mechanisms for each, r²SCAN+rVV10 was off by 0.33 eV on average (98% of their mean size), and too low in each. On the same structures the error was 0.26 eV (77%) in HSE06-D3(BJ), 0.21 eV (62%) in rev-vdW-DF2, 0.19 eV (57%) in RPBE. An apparent activation energy of sticking is only a rough measure of the saddle's energy from the gas. RPBE has no dispersion term, so can put a state that dispersion binds, as it does a large adsorbed molecule, far too high. The methods' agreement is therefore also counted without it."}], "members": [{"member": "at the two atoms of one dimer (bare Ge and bare Ge)", "r²SCAN+rVV10": -1.63, "HSE06-D3(BJ)": -1.83, "rev-vdW-DF2": -1.33, "RPBE": -0.69}, {"member": "at the two atoms of one dimer (bare Si and bare Ge)", "note": "Its own record lists a doubt.", "r²SCAN+rVV10": -2.1, "HSE06-D3(BJ)": -2.28, "rev-vdW-DF2": -1.79, "RPBE": -1.21, "ωB97M-V on a cluster": -2.21}, {"member": "at the two atoms of one dimer (bare Si and bare Si)", "r²SCAN+rVV10": -2.38, "HSE06-D3(BJ)": -2.56, "rev-vdW-DF2": -2.15, "RPBE": -1.57, "ωB97M-V": -2.49}], "agreement": {"margin": 0.03, "all methods but RPBE and ωB97M-V on a cluster": {"on_each_member's_sign": {"agree": 3, "disagree": 0}, "on_each_pair's_order": {"agree": 3, "disagree": 0}}, "all methods": {"on_each_member's_sign": {"agree": 3, "disagree": 0}, "on_each_pair's_order": {"agree": 3, "disagree": 0}}, "HSE06-D3(BJ) against r²SCAN+rVV10": {"on_each_member's_sign": {"agree": 3, "disagree": 0}, "on_each_pair's_order": {"agree": 3, "disagree": 0}, "mean_difference": -0.187, "mean_absolute_difference_as_percent_of_the_mean_size": 9.2, "mean_absolute_difference_in_changes_between_members_as_percent_of_their_mean_size": 2.7}, "rev-vdW-DF2 against r²SCAN+rVV10": {"on_each_member's_sign": {"agree": 3, "disagree": 0}, "on_each_pair's_order": {"agree": 3, "disagree": 0}, "mean_difference": 0.28, "mean_absolute_difference_as_percent_of_the_mean_size": 13.7, "mean_absolute_difference_in_changes_between_members_as_percent_of_their_mean_size": 10.7}, "RPBE against r²SCAN+rVV10": {"on_each_member's_sign": {"agree": 3, "disagree": 0}, "on_each_pair's_order": {"agree": 3, "disagree": 0}, "mean_difference": 0.88, "mean_absolute_difference_as_percent_of_the_mean_size": 43.2, "mean_absolute_difference_in_changes_between_members_as_percent_of_their_mean_size": 17.3}}}]}